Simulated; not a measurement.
{"formula": "Tm2Fe12P7", "space_group": "P-6", "property": "altermagnetism and spin splitting", "method": {"name": "r²SCAN", "program": "our DFT code", "known_error": "Its classing of a given order agreed with a second analysis for all 137 antiferromagnets in our tests, so it is as sure as the calculated order and structure."}, "notes": ["The class leaves out the moments of the 4f electrons that are held in the core, and so holds only while those have no order of their own.", "The remaining notes are on the crystal's structure and ground state.", "Tm is calculated as trivalent, with its 4f electrons held in the core, so their moment and levels are left out. Its PAW file is pslibrary's, regenerated with an added f projector that was set by agreement with VASP.", "r²SCAN puts the magnetic metals Cr, Fe and Co too low in energy beside many of their compounds, so one that has been made can seem unstable, most of all where that element is among its competing phases.", "r²SCAN can give a metal moments that are too large, or that the real one lacks, and can choose the wrong order."], "caution": "The crystal's structure or ground state is in some doubt; see the notes after the results.", "values": {"is_altermagnet_without_4f_moments": false, "largest_spin_moment_within_a_sphere_without_4f_moments_μB": 2.71}, "structure": {"cell": {"a": 9.205, "c": 3.536}, "sites": [["Tm", "1a", 0, 0, 0], ["Tm", "1d", "1/3", "2/3", 0.5], ["Fe", "3j", 0.0961, 0.3834, 0], ["Fe", "3j", 0.3942, 0.2222, 0], ["Fe", "3k", 0.0581, 0.7697, 0.5], ["Fe", "3k", 0.5406, 0.1153, 0.5], ["P", "1e", "2/3", "1/3", 0], ["P", "3j", 0.0766, 0.6202, 0], ["P", "3k", 0.2621, 0.055, 0.5]], "relaxed_in": "r²SCAN", "starting_structure": "a calculated one from the Materials Project"}, "ground_state": {"method": "r²SCAN", "program": "our DFT code", "energy_above_hull_meV_per_atom": 25, "magnetic_order_without_4f_moments": "antiferromagnetic", "kind_of_order_is_decided_in_this_method": false}, "notes_on_the_results": {"notes": ["In the calculated order, spins are parallel out to 2.55 Å, and opposed in half of the Fe2–Fe3 pairs at 2.59 Å and in half of the Fe2–Fe4 pairs at 2.65 Å. That leaves out the Fe atoms with smaller moments. An element's sites are numbered as they come in the structure. The real crystal's pattern can be another.", "It isn't an altermagnet, since a translation takes one spin's atoms to the other's, which makes the two spins' bands the same at every k-point. None of the orders that were searched is one.", "The remaining notes are on the crystal's structure and ground state.", "The magnetic order is undecided, since the lowest states are too close to rank with confidence.", "In its magnetic order, a distortion strains the crystal by up to 0.4% and shifts atoms by up to 0.05 Å, which is averaged out in the structure that is given."]}}